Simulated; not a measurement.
{"formula": "NdAu2Al2", "space_group": "P4/nmm", "property": "optical response and colour of a metal", "method": {"name": "r²SCAN", "program": "our DFT code", "known_error": "In our tests on 21 metals, its reflectance near 633 nm missed the measured one by 4 percentage points in the median, but by 19 to 28 in copper, TiN and AuAl₂, and in an earlier test by 38 in VN."}, "notes": ["The spectrum is that of independent particles, without local fields or spin–orbit coupling. The free electrons' damping isn't calculated, but taken as 0.1 eV. The transitions between bands are smeared by 0.1 eV, and their lifetimes, which would smooth peaks and dips, are left out.", "A reflectance is a flat surface's at normal incidence, and the colour is that of its mirror reflection in daylight. They and ε are means over polarisations. The film is free-standing and has that mean ε, and the sunlight is AM1.5G. The sphere is far smaller than the wavelength, and a value for a range is a mean over photon energy. The dip is the lowest clear local minimum from 390 to 750 nm, and its place is only rough.", "r²SCAN puts the filled d bands of Au too high, so any transitions from them begin too low, in a true metal by some tenths of an eV. The 4f electrons of Nd are held in the core, so every transition from or to them is missing.", "The lowest plasmon is taken as the first energy at which ε₁ rises through zero with an ε₂ under 2, or under 5 if that zero is sharp. The strongest peak of energy loss can lie far higher. Over 8 eV ε₁ often grazes zero, so the plasmon can be many eV wide, and another zero could have counted. Its energy hasn't been tested against measurement.", "The remaining notes are on the crystal's structure and ground state.", "Nd is calculated as trivalent, with its 4f electrons held in the core, so their moment and levels are left out. Its PAW file is pslibrary's, regenerated with an added f projector that was set by agreement with VASP.", "The ground state's values with spin–orbit coupling are our DFT code's without it, plus the changes that VASP finds in r²SCAN, since our DFT code can't add it with our PAW files that hold 4f electrons in the core."], "structure": {"origin_choice": 2, "cell": {"a": 4.394, "c": 10.445}, "sites": [["Nd", "2c", 0.25, 0.25, 0.2493], ["Au", "2a", 0.75, 0.25, 0], ["Au", "2c", 0.25, 0.25, 0.6303], ["Al", "2b", 0.75, 0.25, 0.5], ["Al", "2c", 0.25, 0.25, 0.8695]], "relaxed_in": "r²SCAN", "starting_structure": "a calculated one from the Materials Project"}, "values": {"unscreened_plasma_energy_of_free_electrons_eV": 5.27, "least_unscreened_plasma_energy_over_polarisations_eV": 4.34, "polarisation_of_plasmon_and_onset": "across c", "lowest_plasmon_eV": 12.44, "interband_onset_eV": null, "reflectance_percent": {"450 nm": 42, "550 nm": 46, "633 nm": 55, "650 nm": 57}, "permittivity_at_633_nm": {"ε1": -4.5, "ε2": 11}, "dip_in_reflectance": {"wavelength_nm": 400, "reflectance_percent": 40}, "interband_ε2": {"0.5 eV": 54, "0.75 eV": 30, "1 eV": 28, "1.25 eV": 27, "1.5 eV": 18, "2 eV": 11, "3 eV": 10, "5 eV": 8.2}, "plasmonic_quality_−ε1/ε2_at_633_nm": 0.4, "colour_CIELAB": {"L*": 75, "a*": 6, "b*": 7, "C*": 9}, "sunlight_absorbed_by_an_opaque_piece_percent": 39, "daylight_through_a_10_nm_film_percent": 39, "width_of_hyperbolic_range_eV": 0.0, "absorption_of_a_small_sphere_in_water_um2_per_um3": {"400 to 700 nm": 22, "700 to 1350 nm": 5.7}, "mean_interband_ε2_from_800_to_2500_nm": 29}, "ground_state": {"method": "r²SCAN", "program": "our DFT code", "energy_above_hull_meV_per_atom": 0, "magnetic_order_without_4f_moments": "none"}, "notes_on_the_results": {"notes": ["The free electrons' plasma energy is 5.27 eV (5.7 across c and 4.3 along c). The plasmon is given for light polarised across c, where the crystal conducts best. That polarisation's ε₁ first rises through zero at 2.64 eV, but with an ε₂ of 10 that is too damped to count as a plasmon. The lowest zero that is sharp, or has little loss, is the plasmon at 12.44 eV.", "For light polarised across c, the ε₂ of the transitions between bands is already over 1 at 0.3 eV, the lowest energy that is looked at, so no onset is given. A clear window, in which it stays under 1 just above the plasmon, is looked for only where the plasmon lies under 5 eV.", "At 633 nm, depending on the polarisation, it reflects 52% across c and 61% along c, a contrast of 9 points.", "The absorption of a small sphere of it in water has no strong, clear peak between 0.5 and 5 eV, but rises to 66 μm² per μm³ by 5 eV. The sphere's plasmon needs ε₁ near −3.5 and a small ε₂.", "From 3.88 eV to 4.21 eV, ε₁ is negative for one polarisation and positive for another, and that is the widest of several such stretches. But to count as hyperbolic it has to be larger in size than ε₂ in both, and no such range is 0.05 eV wide. Within that stretch it comes nearest at 4.04 eV, where ε is −1.9 + 12i across c and 0.77 + 9.7i along c."]}, "run_times": {"this_property": ["Our DFT code, r²SCAN single point with independent-particle optics (10 atoms, 294 k-points, 69 empty bands): 15 min on 4 vCPUs (AMD EPYC)."]}}